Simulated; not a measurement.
{"formula": "Li3PaPu2Te6", "space_group": "C2/m", "property": "relaxed structure and formation energy", "method": {"name": "r²SCAN+rVV10", "program": "dft", "known_error": "On compounds of Pa to Cm in our tests, with or without rVV10, it missed over 50 measured formation enthalpies by 0.07 to 0.08 eV per atom and 147 volumes by 2.2% on average."}, "notes": ["A learned potential took the relaxation's first steps, and DFT finished it. No distortion of lower symmetry was looked for, except any that an order of spins or orbitals brings, so the crystal may be unstable against one.", "The values with spin–orbit coupling rest on a further run, with no atom moved and the spins started along c. All the others leave it out. With Pa to Cm we haven't tested the coupling's effect on the formation energy against measurement, and it can differ much between functionals and between programs.", "The hull is built from a list of measured and predicted phases of these elements, in the same method. Most of those were relaxed by a learned potential and then loosely by DFT, which in a few left the potential's cell as it was.", "In our tests the cohesive energies of Th to Cm missed by up to 1 eV per atom.", "The density takes Pu's mass number as 244.", "The states at the Fermi level are averaged over about 0.1 eV.", "A label such as Li1 counts that element's sites, in the structure's order.", "The formation energy is relative to bcc Li, tetragonal Pa, distorted δ-Pu (not its usual form, antiferromagnetic in r²SCAN+rVV10, unlike the real metal) and trigonal Te.", "Our list of phases has no other structure of this formula, so none was compared.", "Few compounds of Pa have been made, so a missing competing phase is likelier than usual.", "A partly filled 5f shell has several states in r²SCAN, and a calculation can end in one that is up to 0.1 eV per atom above the lowest, with another gap and another ranking of the magnetic orders. In our tests, r²SCAN's volumes for metals with moments on uranium, plutonium or americium ran from 6% too small to 15% too large.", "The moments on protactinium and plutonium are the spins alone, without the orbital moment, which opposes the spin and is usually as large or larger. The real moments on protactinium and plutonium, and their order, may be quite different, and in many such metals they vanish. With five 5f electrons plutonium's real moment is about 1 μB at most, and with six it is zero, so a larger spin here doesn't mean a larger real moment.", "Protactinium and plutonium have no stable isotopes, so this crystal is radioactive.", "r²SCAN+rVV10 can give a metal moments that are too large, or that the real one lacks, and can choose the wrong order."], "values": {"formation_energy_eV_per_atom": -1.241, "energy_above_hull_meV_per_atom": 25, "cohesive_energy_eV_per_atom": 4.09, "band_gap_eV": 0.0, "states_at_fermi_level_per_eV_per_atom": 0.81, "unenhanced_sommerfeld_coefficient_mJ_per_K2_per_mol_of_atoms": 1.91, "density_g_per_cm3": 7.0, "volume_Å3_per_atom": 29.76, "magnetic_order": "ferromagnetic", "kind_of_order_is_decided_in_this_method": true, "net_moment_μB_per_formula_unit": 12.0, "formation_energy_with_spin_orbit_eV_per_atom": -1.213, "band_gap_with_spin_orbit_eV": 0.0, "states_at_fermi_level_with_spin_orbit_per_eV_per_atom": 0.78, "dimensions_of_bonding": 3, "is_polar": false, "nearest_neighbours_Å": {"Li–Te": 3.03, "Pa–Te": 3.09, "Pu–Te": 3.15}, "neighbours": {"Li1": "6 Te (4 at 3.04 and 2 at 3.11 Å) [LiTe₆ octahedron, angles 86 to 94°]", "Li2": "6 Te (2 at 3.03, 2 at 3.04 and 2 at 3.11 Å) [LiTe₆ octahedron, angles 86 to 93°]", "Pa": "6 Te (2 at 3.09 and 4 at 3.10 Å) [PaTe₆ octahedron]", "Pu": "6 Te (2 at 3.15, 2 at 3.16 and 2 at 3.17 Å) [PuTe₆ octahedron]", "Te1": "3 Li (2 at 3.03 and 1 at 3.11 Å), 1 Pa at 3.09 Å and 2 Pu at 3.15 Å", "Te2": "3 Li (2 at 3.04 and 1 at 3.11 Å), 1 Pa at 3.10 Å and 2 Pu at 3.16 and 3.17 Å"}, "lowest_mixture_of_other_formulas": [{"formula": "Pu3Te4", "space_group": "I-43d", "share_of_atoms": 0.389, "formation_energy_eV_per_atom": -1.486, "structure_is_by_analogy": true}, {"formula": "Li2Te", "space_group": "Fm-3m", "share_of_atoms": 0.375, "formation_energy_eV_per_atom": -1.178, "structure_is_from": "the Materials Project"}, {"formula": "Pa7Te12", "space_group": "P-6", "share_of_atoms": 0.132, "formation_energy_eV_per_atom": -1.039, "structure_is_by_analogy": true}, {"formula": "PaTe2", "space_group": "Immm", "share_of_atoms": 0.104, "formation_energy_eV_per_atom": -1.044, "structure_is_by_analogy": true}], "energy_above_that_mixture_meV_per_atom": 25}, "structure": {"cell": {"a": 7.681, "b": 13.265, "c": 7.461, "beta": 109.99}, "sites": [["Li", "2a", 0, 0, 0], ["Li", "4g", 0, 0.3343, 0], ["Pa", "2d", 0, 0.5, 0.5], ["Pu", "4h", 0, 0.1659, 0.5], ["Te", "4i", 0.2607, 0, 0.7591], ["Te", "8j", 0.2502, 0.3366, 0.7602]], "relaxed_in": "r²SCAN+rVV10", "before_relaxation": {"source": "a calculated one from the Alexandria database", "space_group": "C2/m", "cell": {"a": 7.59, "b": 13.149, "c": 7.487, "beta": 109.75}, "sites": [["Li", "2a", 0, 0, 0], ["Li", "4g", 0, 0.334, 0], ["Pa", "2d", 0, 0.5, 0.5], ["Pu", "4h", 0, 0.167, 0.5], ["Te", "4i", 0.2593, 0, 0.7578], ["Te", "8j", 0.2498, 0.3369, 0.7599]]}}, "notes_on_the_results": {"notes": ["Through its 6 Te, each Li shares edges with 6 Li, 2 Pa and 4 Pu, and corners with 2 Pa and 4 Pu. Through its 6 Te, Pa shares edges with 6 Li and 6 Pu, and corners with 6 Li. Through its 6 Te, Pu shares edges with 6 Li, 3 Pa and 3 Pu, and corners with 6 Li.", "Its Fermi level lies less than 0.1 eV above a gap of about 0.3 eV, with 1 electron between them for every 12 atoms. DFT can miss strong correlation in the 5f bands of protactinium and plutonium, so the real states at the Fermi level may be quite different."]}, "run_times": {"relaxation_and_ground_state": ["The learned potential PET-OMat, first guess at the structure, which DFT may not use (12 atoms): 9 s on 4 vCPUs (AMD EPYC).", "r²SCAN+rVV10 single point (12 atoms, 3×3×3 k-mesh, spin-polarised): 7.0 min on 4 vCPUs (Intel Xeon).", "r²SCAN+rVV10 single point, 23 runs (spin-polarised): from 49 s (12 atoms, 128 k-points, light settings) to 53 min (24 atoms, 64 k-points, light settings) on 16 vCPUs (Intel Xeon), summing to 4.0 h.", "r²SCAN+rVV10 single point, 5 runs (24 atoms, 144 k-points, spin-polarised): 11 min to 3.6 h each on 32 vCPUs (Intel Xeon), summing to 6.8 h.", "r²SCAN+rVV10 relaxation, with its SCF unconverged, 4 runs (spin-polarised): from 7.9 min (12 atoms, 5×5×5 k-mesh, 1 step) to 22 min (12 atoms, 288 k-points, 2 steps) on 16 vCPUs (Intel Xeon), summing to 49 min.", "r²SCAN+rVV10 relaxation, 5 runs (spin-polarised): from 11 min (12 atoms, 5×5×5 k-mesh, 6 steps) to 61 min (24 atoms, 144 k-points, 2 steps) on 32 vCPUs, summing to 3.0 h.", "r²SCAN+rVV10 relaxation, 2 runs (spin-polarised): 6.5 min (12 atoms, 5×5×5 k-mesh, 4 steps) and 16 min (24 atoms, 144 k-points, 2 steps) on 16 vCPUs (Intel Xeon).", "r²SCAN+rVV10 single point, with its SCF unconverged, 2 runs (spin-polarised): 4.7 min (12 atoms, 96 k-points, light settings) and 13 min (24 atoms, 144 k-points) on 16 vCPUs (Intel Xeon).", "r²SCAN+rVV10 single point with band energies, 3 runs (12 atoms, 288 k-points, spin-polarised): from 23 min (bands at 69 k-points) to 34 min (bands at 211 k-points) on 16 vCPUs (Intel Xeon), summing to 83 min.", "r²SCAN+rVV10 single point with density of states (12 atoms, 4×4×4 k-mesh, 8×8×8 k-mesh for the density of states, spin-polarised): 7.6 min on 16 vCPUs (Intel Xeon).", "r²SCAN+rVV10+SOC single point with density of states (12 atoms, 4×4×4 k-mesh, 8×8×8 k-mesh for the density of states): 24 min on 16 vCPUs (Intel Xeon).", "Together these used 436 vCPU-hours."]}}